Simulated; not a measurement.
{"formula": "Mg5Zn", "space_group": "Amm2", "property": "electric field gradients and quadrupole couplings", "method": {"name": "r²SCAN", "program": "dft", "known_error": "In our tests on 74 crystals, 83 quadrupole couplings of various elements lay typically 10% from the measured ones, and within 25% four times in five, though small ones can be far off."}, "notes": ["The gradients are for atoms at rest. Vzz is the tensor's principal value of largest size. A coupling is the size of eQVzz/h, for the isotope's tabulated quadrupole moment Q (Stone, IAEA, INDC(NDS)-0833, 2021). A site's number counts its element's sites in the structure's order."], "caution": "Some of these results are doubtful; see the notes after them.", "structure": {"cell": {"a": 4.974, "b": 3.15, "c": 15.918}, "sites": [["Mg", "2a", 0, 0, 0], ["Mg", "2a", 0, 0, 0.3278], ["Mg", "2a", 0, 0, 0.66], ["Mg", "2b", 0.5, 0, 0.2087], ["Mg", "2b", 0.5, 0, 0.8901], ["Zn", "2b", 0.5, 0, 0.5507]], "relaxed_in": "r²SCAN", "starting_structure": "a calculated one from the Materials Project"}, "values": {"sites": {"Mg1": {"Vzz_1e21_V_per_m2": 0.17, "asymmetry": 0.88, "isotope": "25Mg", "quadrupole_coupling_size_MHz": 0.832, "highest_NQR_line_MHz": 0.224}, "Mg2": {"Vzz_1e21_V_per_m2": -0.13, "asymmetry": 0.5, "isotope": "25Mg", "quadrupole_coupling_size_MHz": 0.643, "highest_NQR_line_MHz": 0.185}, "Mg3": {"Vzz_1e21_V_per_m2": -0.19, "asymmetry": 0.51, "isotope": "25Mg", "quadrupole_coupling_size_MHz": 0.895, "highest_NQR_line_MHz": 0.257}, "Mg4": {"Vzz_1e21_V_per_m2": 0.18, "asymmetry": 0.07, "isotope": "25Mg", "quadrupole_coupling_size_MHz": 0.856, "highest_NQR_line_MHz": 0.257}, "Mg5": {"Vzz_1e21_V_per_m2": -0.09, "asymmetry": 0.4, "isotope": "25Mg", "quadrupole_coupling_size_MHz": 0.413, "highest_NQR_line_MHz": 0.12}, "Zn": {"Vzz_1e21_V_per_m2": 1.54, "asymmetry": 0.22, "Vzz_axis": "along b (towards a neighbouring Zn)", "isotope": "67Zn", "quadrupole_coupling_size_MHz": 4.54, "highest_NQR_line_MHz": 1.35}}}, "ground_state": {"method": "r²SCAN", "program": "dft", "energy_above_hull_meV_per_atom": 46, "magnetic_order": "none"}, "notes_on_the_results": {"notes": ["At Mg1, Mg2, Mg3, Mg4 and Mg5, a coarser mesh of k-points may change the gradient by up to a quarter, or by 0.04 × 10²¹ V/m² where it is small.", "Where the asymmetry is near 1, Vzz's sign and axis say little."]}, "run_times": {"this_property": ["r²SCAN single point with electric field gradients (6 atoms, 3,200 k-points): 32 s on 16 vCPUs (Intel Xeon).", "r²SCAN single point with electric field gradients (6 atoms, 1,440 k-points): 63 s on 4 vCPUs (Intel Xeon).", "Together these used 13 vCPU-minutes."]}}